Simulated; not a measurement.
{"formula": "YFeAl4", "space_group": "Pmma", "property": "plasma frequency and Fermi velocity", "method": {"name": "r²SCAN", "program": "The DFT code and BoltzTraP2 26.3.1", "known_error": "In our tests on 28 metals, its plasma frequencies missed the measured ones by 13% in the median and were mostly too high, most of all in the magnets Fe and FeSn, at 1.7 and 2.6 times the measured."}, "notes": ["BoltzTraP2 interpolated the bands from 1530 irreducible k-points. The sums over the Fermi surface are at 300 K, without spin–orbit coupling. The plasma frequency is Drude's, unscreened. All electrons are taken to have one mean free path λ, which isn't calculated. Correlations that make electrons heavier are left out.", "These are the figures of the magnetic order that is given, and can change much with that order.", "The remaining notes are on the crystal's structure and ground state.", "r²SCAN puts the magnetic metals Cr, Fe and Co too low in energy beside many of their compounds, so one that has been made can seem unstable, most of all where that element is among its competing phases.", "r²SCAN can give a metal moments that are too large, or that the real one lacks, and can choose the wrong order."], "values": {"plasma_frequency_eV": 2.33, "rms_fermi_velocity_1e5_m_per_s": 3.16, "resistivity_times_mean_free_path_1e-16_ohm_m2": 31.4, "lowest_plasma_frequency_eV": 1.91, "highest_plasma_frequency_eV": 2.78, "resistivity_times_mean_free_path_along_best_axis_1e-16_ohm_m2": 21.5, "resistivity_times_mean_free_path_along_worst_axis_1e-16_ohm_m2": 46.9}, "structure": {"cell": {"a": 7.636, "b": 4.003, "c": 6.734}, "sites": [["Y", "2e", 0.25, 0, 0.3786], ["Fe", "2e", 0.25, 0, 0.8085], ["Al", "2a", 0, 0, 0], ["Al", "2f", 0.25, 0.5, 0.0404], ["Al", "4j", 0.0694, 0.5, 0.6943]], "relaxed_in": "r²SCAN", "starting_structure": "a calculated one from the Alexandria database"}, "ground_state": {"method": "r²SCAN", "program": "dft", "energy_above_hull_meV_per_atom": 42, "magnetic_order": "antiferromagnetic"}, "notes_on_the_results": {"notes": ["The plasma frequency is 2.78 eV along a, 2.21 along b and 1.91 along c, with a root mean square of 2.33. On their own k-mesh, these sums have 0.36 states per eV and atom at the Fermi level.", "The resistivity times λ is 21.5 × 10⁻¹⁶ Ω m² along a, 36.3 along b and 46.9 along c, with a harmonic mean of 31.4."]}, "run_times": {"this_property": ["r²SCAN single point with band energies, 12 runs (24 atoms, 240 k-points, spin-polarised): from 26 s (bands at 42 k-points) to 86 s (bands at 510 k-points) on 16 vCPUs (AMD EPYC), summing to 14 min.", "BoltzTraP2, band interpolation and Boltzmann transport, 5 runs (24 atoms): from 3 s (14 bands, 42 irreducible k-points) to 12 s (16 bands, 1,530 irreducible k-points) on 4 vCPUs (Intel Xeon), summing to 26 s.", "Together these used 3.6 vCPU-hours."]}}